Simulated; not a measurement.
{"formula": "Nb2FeSi2", "space_group": "Immm", "property": "Bader charges", "method": {"name": "r²SCAN, with Bader's analysis of the density", "program": "our DFT code", "known_error": "In our tests on over 100 crystals, our DFT code's and VASP's mean charges of an element differed by 0.01 e in the median, and by about 0.3 e at most, in perchlorates, where our DFT code's match a calculation with all the electrons."}, "notes": ["A Bader charge is not an oxidation state: in a salt it's usually smaller, and in an alloy it also counts how the atoms share the space.", "Our own script averages the atoms' charges, and gives any maximum of the density on a bond between two like atoms of a non-metal or metalloid to those atoms.", "Electrons between the atoms, as in an electride, count as an atom's unless the density has a maximum there.", "The remaining notes are on the crystal's structure and ground state.", "r²SCAN puts the magnetic metals Cr, Fe and Co too low in energy beside many of their compounds, so one that has been made can seem unstable, most of all where that element is among its competing phases.", "r²SCAN can give a metal moments that are too large, or that the real one lacks, and can choose the wrong order."], "caution": "The crystal's structure or ground state is in some doubt; see the notes after the results.", "structure": {"cell": {"a": 3.676, "b": 5.051, "c": 7.718}, "sites": [["Nb", "4i", 0, 0, 0.2982], ["Fe", "2b", 0, 0.5, 0.5], ["Si", "4g", 0, 0.2643, 0]], "relaxed_in": "r²SCAN", "starting_structure": "a guess, made by putting other elements into another crystal's structure, and relaxing or resizing it with learned potentials"}, "values": {"mean_charges_e": {"Nb": 1.03, "Fe": -0.46, "Si": -0.8}, "mean_basin_volumes_Å3": {"Nb": 14.4, "Fe": 13.0, "Si": 14.9}}, "ground_state": {"method": "r²SCAN", "program": "our DFT code", "energy_above_hull_meV_per_atom": 15, "magnetic_order": "ferromagnetic", "kind_of_order_is_decided_in_this_method": false}, "notes_on_the_results": {"notes": ["The remaining notes are on the crystal's structure and ground state.", "The magnetic order is undecided, since the lowest states are too close to rank with confidence."]}, "run_times": {"this_property": ["Our DFT code, r²SCAN single point with Bader charges (5 atoms, 1,536 k-points, spin-polarised): 66 s on 4 vCPUs (AMD EPYC)."]}}